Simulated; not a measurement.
{"formula": "MnPdAu2", "space_group": "P4/mmm", "property": "Bader charges", "method": {"name": "r²SCAN, with Bader's analysis of the density", "program": "our DFT code", "known_error": "In our tests on over 100 crystals, our DFT code's and VASP's mean charges of an element differed by 0.01 e in the median, and by about 0.3 e at most, in perchlorates, where our DFT code's match a calculation with all the electrons."}, "notes": ["A Bader charge is not an oxidation state: in a salt it's usually smaller, and in an alloy it also counts how the atoms share the space.", "Our own script averages the atoms' charges, and gives any maximum of the density on a bond between two like atoms of a non-metal or metalloid to those atoms.", "Electrons between the atoms, as in an electride, count as an atom's unless the density has a maximum there.", "The values leave out spin–orbit coupling.", "The remaining notes are on the crystal's structure and ground state.", "r²SCAN can give a metal moments that are too large, or that the real one lacks, and can choose the wrong order."], "values": {"mean_charges_e": {"Mn": 1.06, "Pd": -0.09, "Au": -0.48}, "mean_basin_volumes_Å3": {"Mn": 10.9, "Pd": 15.9, "Au": 19.3}}, "structure": {"cell": {"a": 3.409, "c": 5.63}, "sites": [["Mn", "1a", 0, 0, 0], ["Pd", "1b", 0, 0, 0.5], ["Au", "2h", 0.5, 0.5, 0.2463]], "relaxed_in": "r²SCAN", "starting_structure": "a calculated one from the Alexandria database"}, "ground_state": {"method": "r²SCAN", "program": "our DFT code", "energy_above_hull_meV_per_atom": 51, "magnetic_order": "ferromagnetic"}, "notes_on_the_results": {"notes": ["The remaining notes are on the crystal's structure and ground state.", "The crystal lies 51 meV per atom above another structure of this formula, one from OQMD in space group I-4m2."]}, "run_times": {"this_property": ["Our DFT code, r²SCAN single point with Bader charges (4 atoms, 3,136 k-points, spin-polarised): 2.2 min on 4 vCPUs (Intel Xeon)."]}}